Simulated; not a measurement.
{"material": "amorphous Hf₀.₅Y₀.₅O₁.₀₇N₀.₄₆ on 4H-SiC", "family": "amorphous insulators on GaN and silicon carbide", "design": {"channel": "4H-SiC", "host": "Hf", "guest": "Y", "share": 0.5, "nitrogen": 0.3}, "what": "band alignment of amorphous Hf₀.₅Y₀.₅O₁.₀₇N₀.₄₆ on 4H-SiC(0001)", "method": "The line-up is the mean of 10 stacks in r²SCAN, and the insulator's edges are the median of 6 vibrating cells in dielectric-dependent PBE0. All were quenched with the learned potential PET-MAD. The channel's edges are HSE06's, with spin–orbit coupling. The code is our DFT code, but for the channel's lattice and spin–orbit shift and the permittivity, which are VASP's. The interfaces are abrupt, with no interlayer. A stack has a gap if r²SCAN gives it over 0.3 eV at its one k-point. The others are averaged in, and the barriers are unsound if they are the majority. The optical permittivity is from r²SCAN in VASP.", "check_against_measurements": {"summary": "Barriers for holes were compared with 18 photoemission values from three groups, mostly of simple oxides on GaN. A change of insulator within one group's values was 0.63 eV off, against 1.03 eV for predicting no change, but among the metal oxides alone it was hardly better than predicting no change. Barriers for electrons failed the same check (1.6 eV off, no better than no change), and oxynitrides, the interface's own dipole and the other properties are unchecked.", "properties": {"barrier for holes": {"bar": "missed, with an error in a change of 0.63 eV, where 0.5 was allowed and predicting no change gives 1.03", "least_change_taken_as_resolved": "0.65 eV"}}, "failed": {"barrier for electrons": "an error in a change of 1.63 eV, against a bar of 0.50 and 1.60 for predicting no change"}}, "known_limit": "Against 12 measured cases on GaN and SiC, ten of this method's conduction edges were within about 0.8 eV, as often high as low. MgO's was about 3 eV too low, and that of an oxide of Al and Ti 1.5 eV too high. So a change in the barrier for electrons between insulators was no better than predicting none.", "caveats": ["By our own rule, a cell is partly crystallised if its cations' strongest Bragg peak is over half a perfect crystal's. Glassy ones have 0.15 to 0.4 of it, and some lie between.", "The hybrid's gaps of these glasses can miss those of real films by about 2 eV either way. Silica's is 9.9 eV against a measured 8.9 (Afanas'ev and Stesmans, 2000), and MgO's barriers on GaN are 2.3 eV for holes and 0.1 for electrons, against a measured 1.2 and 2.8 (Supardan and colleagues, 2019)."], "against_photoemission": "This very pair wasn't compared. In the check's Al₂Hf₂O₇ on 4H-SiC, the insulator's conduction edge over the channel's valence edge is 0.24 eV below one group's measured value, and the barrier for holes is 1.01 eV above one group's measured value. In the check's HfO₂ on 4H-SiC, the insulator's conduction edge over the channel's valence edge is 0.23 eV above one group's measured value, and the barrier for holes is 0.57 eV above one group's measured value. Nitrogen moves the valence edge, and this design may miss by another amount.", "percent_of_stacks_with_a_gap": 100.0, "channel_gap_ev": 3.137, "values": {"electron_barrier_ev": 0.093, "hole_barrier_ev": 0.947, "insulator_gap_ev": 4.177, "density_g_cm3": 7.168, "optical_permittivity": 4.682}, "standard_errors_of_sampling": {"electron_barrier_ev": 0.122, "hole_barrier_ev": 0.126, "insulator_gap_ev": 0.098, "density_g_cm3": 0.021, "optical_permittivity": 0.031}, "partly_crystallised_but_counted_with_the_rest": {"stacks": "1 of 10", "cells_of_the_glass": "0 of 6"}, "definitions": "The barrier for holes is the channel's valence edge less the insulator's, and that for electrons is the insulator's conduction edge less the channel's. By our own rule, the glass's valence edge passes over one filled level for every 20 anions, which in oxides usually puts it 0.2 to 0.7 eV under the highest, and with nitrogen can put it further. Its conduction edge passes over up to as many empty levels that are spread over fewer than ten atoms.", "run_times": ["r²SCAN and HSE06 on the channel's crystal in our DFT code (8 atoms): 8 s on 16 vCPUs (Intel Xeon).", "melt, quench and vibrations of the glass with PET-MAD, 6 runs (101 atoms): 1,711 to 2,421 s each on 4 vCPUs (AMD EPYC).", "r²SCAN relaxation of the glass in our DFT code, 6 runs (101 atoms): 161 to 929 s each on 16 vCPUs (AMD EPYC, Intel Xeon).", "levels of the glass in our DFT code, once with HSE06 and twice with dielectric-dependent PBE0, 6 runs (101 atoms): 604 to 1,437 s each on 16 vCPUs (AMD EPYC, Intel Xeon).", "melt and quench of the insulator on the channel with PET-MAD, 10 runs (274 atoms): 1,039 to 1,547 s each on 16 vCPUs (AMD EPYC).", "r²SCAN relaxation of the stack in our DFT code, 10 runs (370 atoms): 258 to 1,204 s each on 16 vCPUs (Intel Xeon)."]}